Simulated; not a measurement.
{"formula": "Y4IrAl12", "space_group": "Im-3m", "property": "Mössbauer parameters", "of": {"nucleus": "193Ir"}, "method": {"name": "r²SCAN", "program": "dft", "known_error": "In our tests its isomer shifts missed 7 measured ones by 0.12 mm/s on average, of a range of 2.5, but none was in an alloy."}, "notes": ["The parameters are for atoms at rest. They are calculated with harder PAW data than usual. Velocities are for the γ ray of 73 keV.", "The isomer shift is against Ir metal, from the density at the nucleus by a straight line that is fitted to the measured shifts of 7 sites. So few sites make the known error itself unsure, and five of them are complex ions, which we calculated in salts of our own choice.", "The values leave out spin–orbit coupling."], "structure": {"cell": {"a": 8.608}, "sites": [["Y", "8c", 0.25, 0.25, 0.25], ["Ir", "2a", 0, 0, 0], ["Al", "12d", 0.25, 0, 0.5], ["Al", "12e", 0.2876, 0, 0]], "relaxed_in": "r²SCAN", "starting_structure": "a calculated one from the Alexandria database"}, "values": {"sites": {"Ir": {"isomer_shift_mm_per_s": 0.18, "quadrupole_splitting_mm_per_s": 0}}}, "ground_state": {"method": "r²SCAN", "program": "dft", "energy_above_hull_meV_per_atom": 32, "magnetic_order": "none"}, "notes_on_the_results": {"notes": ["By Löwdin's projections, Ir's d orbitals hold 8.23 electrons. These counts move charge from anions to cations, so they compare only between sites with like neighbours, and to about 0.03 electron."]}, "run_times": {"this_property": ["r²SCAN single point with electric field gradients (17 atoms, 9×9×9 k-mesh, 800 eV cutoff): 17 s on 16 vCPUs (AMD EPYC).", "r²SCAN single point with electric field gradients (17 atoms, 7×7×7 k-mesh, 800 eV cutoff): 37 s on 4 vCPUs (AMD EPYC).", "r²SCAN single point (17 atoms, 7×7×7 k-mesh): 12 s on 4 vCPUs (AMD EPYC).", "Together these used 7.8 vCPU-minutes."]}}